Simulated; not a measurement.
{"formula": "NdHoCl3", "space_group": "C2/m", "property": "band gap", "method": {"name": "HSE06, without phonons or spin–orbit coupling", "program": "our DFT code", "known_error": "In our tests on six semiconductors with 4f electrons in the core, HSE06's gap was narrower than the measured one, mostly an edge of absorption, by 0.35 eV on average and by up to 0.6."}, "notes": ["HSE06's band edges were sought on its k-mesh, at points where the ground state's bands lie at or near their edges, and where its own levels pointed to a narrower gap. So a place that symmetry doesn't fix is usually taken from those bands, and is only rough.", "Real 4f levels can lie within the gap, and absorb light below it.", "Coordinates of k are in the reciprocal axes of the conventional cell.", "The remaining notes are on the crystal's structure and ground state.", "Nd and Ho are calculated as trivalent, with their 4f electrons held in the core, so those moments and levels are left out. Their PAW files are pslibrary's, regenerated with an added f projector that was set by agreement with VASP.", "Nd is really divalent in salts such as its diiodide, but is held trivalent here. This crystal's salt-forming anions can't take three electrons from each Nd, so it may really hold Nd²⁺, with another gap, volume and energy, or lie above a mixture that does."], "caution": "The crystal's structure or ground state is in some doubt; see the notes after the results.", "structure": {"cell": {"a": 15.068, "b": 3.855, "c": 10.304, "beta": 117.31}, "sites": [["Nd", "4i", 0.1391, 0, 0.2937], ["Ho", "4i", 0.41, 0, 0.0507], ["Cl", "4i", 0.057, 0, 0.7457], ["Cl", "4i", 0.2286, 0, 0.111], ["Cl", "4i", 0.3483, 0, 0.4861]], "relaxed_in": "r²SCAN+rVV10", "starting_structure": "a calculated one from the Alexandria database"}, "values": {"band_gap_eV": 1.13, "gap_type": "indirect", "valence_top_at": "near k = (0, 0.22, 0)", "conduction_bottom_at": "near k = (0.65, 0.41, 0.05)", "least_direct_gap_eV": 1.22, "least_direct_gap_at": "near k = (0, 0.33, 0)"}, "ground_state": {"method": "r²SCAN+rVV10", "program": "our DFT code", "energy_above_hull_meV_per_atom": 4, "band_gap_eV": 0.73, "magnetic_order_without_4f_moments": "none"}, "notes_on_the_results": {"notes": ["The remaining notes are on the crystal's structure and ground state.", "The crystal's strongest bonds, judged by their lengths, formed layers before its relaxation, and now form a three-dimensional network."]}, "run_times": {"this_property": ["Our DFT code, HSE06 single point with band energies (10 atoms, 81 k-points, bands at 9 k-points): 8.7 min on 16 vCPUs (Intel Xeon)."]}}